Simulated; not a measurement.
{"formula": "EuNiGe3", "space_group": "I4mm", "property": "magnetic ordering temperature, exchange couplings and magnons", "method": {"name": "r²SCAN+U (U = 5.4 eV on Eu) linear response, with a classical Monte Carlo", "program": "The DFT code and UppASD 6.0.2"}, "notes": ["The spins are turned slightly, with all the electrons free to relax, and the energy is mapped on E = −Σ J e·e over pairs of unit vectors, so a positive J favours parallel spins.", "The model leaves out anisotropy, which can hold a collinear order against a small gain.", "The Curie–Weiss temperature is much rougher than an ordering temperature, and can have the wrong sign where couplings compete.", "A coupling's neighbours are the number of such pairs that an atom of its first site has, on average.", "The remaining notes are on the crystal's structure and ground state.", "r²SCAN puts Eu's filled 4f levels too high, which narrows the gap of a compound of divalent Eu or closes it, and its volume can be 5% too small.", "r²SCAN can choose the wrong magnetic order in a metal."], "caution": "Some of these results are doubtful; see the notes after them.", "values": {"neel_temperature_K": null, "mean_field_temperature_K": null, "curie_weiss_temperature_K": -9.4, "model_keeps_the_order": false, "magnon_bandwidth_meV": null, "mean_spins_with_what_they_induce_μB": {"Eu": 6.98}, "chief_couplings": [{"pair": "Eu–Eu", "distance_Å": 4.33, "neighbours": 4, "spins": "parallel", "J_meV": 0.21}, {"pair": "Eu–Eu", "distance_Å": 5.78, "neighbours": 8, "spins": "opposed", "J_meV": 0.22}, {"pair": "Eu–Eu", "distance_Å": 6.12, "neighbours": 4, "spins": "parallel", "J_meV": -0.32}, {"pair": "Eu–Eu", "distance_Å": 8.42, "neighbours": 16, "spins": "opposed", "J_meV": -0.09}, {"pair": "Eu–Eu", "distance_Å": 9.81, "neighbours": 2, "spins": "parallel", "J_meV": 0.23}, {"pair": "Eu–Eu", "distance_Å": 10.41, "neighbours": 8, "spins": "opposed", "J_meV": -0.17}]}, "structure": {"cell": {"a": 4.327, "c": 9.813}, "sites": [["Eu", "2a", 0, 0, 0], ["Ni", "2a", 0, 0, 0.3434], ["Ge", "2a", 0, 0, 0.5801], ["Ge", "4b", 0, 0.5, 0.2453]], "relaxed_in": "r²SCAN", "starting_structure": "a calculated one from the Materials Project"}, "measured": ["The measured magnetic order of its Eu atoms is antiferromagnetic, helical, with k about (0.25, 0.05, 0), at 1.9 K, by small-angle neutron scattering, on a single crystal (Singh et al., Nature Communications, 2023).", "The measured Néel temperature of its Eu atoms is 13.2 K, by susceptibility and heat capacity, on a single crystal (Maurya et al., arXiv:1402.0094, 2014).", "The measured Weiss temperature is 5.3 K, by a Curie–Weiss fit, on a polycrystal (Goetsch et al., arXiv:1211.3705, 2012).", "The measured Weiss temperature is 3.4 K, along a, from the magnetic susceptibility, on a single crystal (Maurya et al., arXiv:1402.0094, 2014).", "The measured Weiss temperature is 5.1 K, along c, from the magnetic susceptibility, on a single crystal (Maurya et al., arXiv:1402.0094, 2014).", "A real order can be non-collinear, or repeat over a longer distance than any of the few arrangements that are calculated.", "A measured Weiss temperature is the intercept of a fit, and depends on the range that is fitted and on the crystal field as well as on the exchange."], "ground_state": {"method": "r²SCAN", "program": "dft", "energy_above_hull_meV_per_atom": 0, "magnetic_order": "antiferromagnetic", "kind_of_order_is_decided_in_this_method": false}, "notes_on_the_results": {"notes": ["Europium's couplings are weak, so they can be sensitive to the PAW data, to the U, and to the orbitals on which that acts, which here are orthogonalised pseudo-atomic ones.", "In this calculation it is a metal.", "All of one atom's couplings add up to: Eu +0.68 meV. In such a sum each counts as positive where it favours this order. The model fades them out between 12 and 24 Å, and each sum is of the faded ones, though the chief couplings are given whole. Couplings that aren't listed change these sums markedly. In the model, parallel spins lie 1.5 meV per spin above this order, with the structure held.", "Cooled in UppASD, the model ends in a spiral or canted state, 1.7 meV per spin below this order. That gain is 83.7% of the cooled state's energy. In that state the Eu–Eu pairs at 5.78 Å that are opposed in this order have a mean cosine of +0.54, and the Eu–Eu pairs at 6.12 Å that are parallel in this order have a mean cosine of −0.43.", "In a classical Monte Carlo (UppASD) the cooled state orders at 13 K, against 16 K in mean field. Since that state isn't the collinear order that was calculated, neither of its temperatures is given as a value. Couplings from small turns may not hold so far from the calculated order, so they suggest only that turning some spins would lower it.", "The response is on a k-mesh of 486 points, with a smearing of 0.1 eV.", "A metal's distant couplings converge slowly. In our test on 142 metals of up to 16 atoms, by the force theorem, a k-mesh 1.5 times as fine, with the couplings faded out by 36 Å, changed the mean-field temperature by a median 1%. It changed those stiffnesses and magnon speeds that we would give as values by a median 3%, and one in ten by over 14%, and it reversed the order's stability against small turns in 9 of the metals.", "The remaining notes are on the crystal's structure and ground state.", "Learned potentials relaxed some other structures of this formula and put them higher, and DFT didn't calculate them, so one may still be lower.", "The magnetic order is undecided, since the lowest states are too close to rank with confidence."]}, "run_times": {"this_property": ["r²SCAN+U single point (10 atoms, 100 k-points, spin-polarised, light settings): 15 s on 4 vCPUs (AMD EPYC).", "r²SCAN+U single point with exchange couplings (10 atoms, 486 k-points, spin-polarised): 4.1 min on 60 vCPUs (Intel Xeon).", "UppASD, classical Heisenberg Monte Carlo temperature scan with the model's ground state (2 spins and 628 couplings per cell, supercells of some thousands of spins): 11 min on 2 vCPUs (AMD EPYC).", "Together these used 4.5 vCPU-hours."]}}